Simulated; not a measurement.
{"formula": "BaSi", "space_group": "Pnma", "property": "electric field gradients and quadrupole couplings", "method": {"name": "r²SCAN", "program": "dft", "known_error": "In our tests on 74 crystals, 83 quadrupole couplings of various elements lay typically 10% from the measured ones, and within 25% four times in five, though small ones can be far off."}, "notes": ["The gradients are for atoms at rest. Vzz is the tensor's principal value of largest size. A coupling is the size of eQVzz/h, for the isotope's tabulated quadrupole moment Q (Stone, IAEA, INDC(NDS)-0833, 2021)."], "caution": "Some of these results are doubtful; see the notes after them.", "values": {"sites": {"Ba": {"Vzz_1e21_V_per_m2": -8.69, "asymmetry": 0.8, "Vzz_axis": "at 38° to its shortest bond (to Si)", "isotope": "137Ba", "quadrupole_coupling_size_MHz": 49.6, "highest_NQR_line_MHz": 27.3}, "Si": {"Vzz_1e21_V_per_m2": -3.1, "asymmetry": 0.98}}}, "structure": {"cell": {"a": 9.401, "b": 4.135, "c": 6.438}, "sites": [["Ba", "4c", 0.1806, 0.25, 0.1008], ["Si", "4c", 0.0251, 0.25, 0.6017]], "relaxed_in": "r²SCAN", "starting_structure": "a calculated one from the Alexandria database"}, "ground_state": {"method": "r²SCAN", "program": "dft", "energy_above_hull_meV_per_atom": 11, "magnetic_order": "none"}, "notes_on_the_results": {"notes": ["At Si, a coarser mesh of k-points may change the gradient by up to a quarter, or by 0.04 × 10²¹ V/m² where it is small.", "Where the asymmetry is near 1, Vzz's sign and axis say little.", "The remaining notes are on the crystal's structure and ground state.", "The crystal lies 11 meV per atom above another structure of this formula, a measured one (COD 2311051) in space group Cmcm."]}, "run_times": {"this_property": ["r²SCAN single point with electric field gradients, 2 runs (8 atoms): 8 s (770 k-points) and 9 s (1,512 k-points) on 16 vCPUs (AMD EPYC)."]}}